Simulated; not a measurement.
{"formula": "Ca6MgGa2", "space_group": "Immm", "property": "orbital make-up of the electronic states", "method": {"name": "r²SCAN, with Löwdin's projections of the states", "program": "our DFT code", "known_error": "In our tests on 61 crystals, our DFT code and VASP agreed within 0.05 eV on a centre and 1 point on a share nine times in ten, but another choice of orbitals often changes a share by 10 to 60% of itself, and typically moves a centre by 0.1 eV, or by 0.3 for an early metal's d and 0.7 for a metal's p."}, "notes": ["Our DFT code projects the states on free atoms' orbitals, made orthogonal by Löwdin's method, and our own script averages over energy, so counts and shares are approximate."], "caution": "Some of these results are doubtful; see the notes after them.", "structure": {"cell": {"a": 10.116, "b": 10.189, "c": 11.45}, "sites": [["Ca", "8l", 0, 0.1979, 0.2495], ["Ca", "8m", 0.3231, 0, 0.3386], ["Ca", "8n", 0.2899, 0.1851, 0], ["Mg", "2a", 0, 0, 0], ["Mg", "2c", 0.5, 0.5, 0], ["Ga", "4g", 0, 0.2984, 0], ["Ga", "4j", 0.5, 0, 0.1163]], "relaxed_in": "r²SCAN", "starting_structure": "a calculated one from the Alexandria database"}, "values": {"filled_shells": null, "shares_at_the_fermi_level_percent": null}, "ground_state": {"method": "r²SCAN", "program": "our DFT code", "energy_above_hull_meV_per_atom": 33, "magnetic_order": "ferromagnetic"}, "notes_on_the_results": {"notes": ["A run for this analysis departs from the ground state's: a moment differs by 1.01 μB. So one of the two isn't converged, or they are in different states. For that reason its figures, which follow, don't count as the crystal's values. Filled states per atom, of the shells that this analysis covers, with their centre, and in brackets their mean energies around the 10% and the 90% mark: Ga 4s, 1.6 electrons at −5.79 eV (−7.17 to −2.42); Ga 4p, 3.6 electrons at −1.29 eV (−3.06 to −0.25). Energies are from the Fermi level, and states are counted down to −17 eV. A shell may have gaps between its marks, and a little weight in a distant band can pull either one far out.", "A run for this analysis departs from the ground state's: a moment differs by 1.01 μB. So one of the two isn't converged, or they are in different states. For that reason its figures, which follow, don't count as the crystal's values. States at the Fermi level, per eV and per atom of each element: Ca 3d 0.468, Ga 4s 0.008 and Ga 4p 0.487. So the states there are 54% Ca 3d, 19% Ga 4p and 27% in other orbitals. The d shell of Ca is wide enough to take in part of its neighbours' states, so its share can be too high. All the states, of both spins, per eV and atom: 0.576 at the Fermi level. Below it they average 0.878 over 0.3 eV and 0.674 over 1.5 eV, and above it 0.998 and 0.822. Averaged over about 0.1 eV, the curve that gives those means has 0.955 at its own Fermi level, so the figures at the Fermi level depend much on how the states are smeared and sampled. Within 1.5 eV of the Fermi level, and averaged over about 0.1 eV, that density is highest (1.06) at +1.30 eV. It is lowest (0.35) at +0.80 eV.", "The remaining notes are on the crystal's structure and ground state.", "DFT often gives a metal weak moments that the real one lacks, so this one's may not be real."]}, "run_times": {"this_property": ["Our DFT code, r²SCAN single point with density of states, 8 runs (18 atoms, 9×9×9 k-mesh for the density of states, spin-polarised): from 4.3 min (5×5×5 k-mesh) to 17 min (8×8×8 k-mesh) on 16 vCPUs, summing to 72 min.", "Of these, the runs added for the analysis of the shells (methods run: r²SCAN) used 9.3 vCPU-hours.", "Of these, the runs added for the analysis of the Fermi level (methods run: r²SCAN) used 10 vCPU-hours.", "A calculation may also rest on runs that weren't added for it."]}}